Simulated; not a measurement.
{"formula": "Mg3V2O8", "space_group": "R-3m", "property": "point defect", "of": {"defect": "interstitial H"}, "method": {"name": "r²SCAN supercell at one k-point, searched from several starting structures in PBEsol, corrected for its size, and set against HSE06's band edges", "program": "VASP 6.6.1, with our DFT code for the band edges and the permittivity, and pydefect 0.10.1 for the correction"}, "notes": ["Charges from +1 to −1 were calculated, in a supercell of 78 atoms whose images lie 9.8 Å apart. There, at one mean-value k-point, away from Γ, VASP relaxed twelve defect structures with PBEsol, and then, with r²SCAN, the best at each charge that the defect held. A relaxation stops, often at its first step in the second functional, once it is predicted to gain under 4 meV more in the first or 8 meV in the second, and that gain is counted. One that runs out of steps may have up to 50 meV left. The size correction (after Kumagai and Oba) uses a static permittivity of 8.4 to 9.3 by axis.", "Only its likeliest places were calculated, so a lower one may have been missed. Only the nearest neighbours are listed, so longer bonds may be left out. In such a compound of V, HSE06's gap may be too wide as well as too narrow, and the levels' depths err with it. The edges' error also passes into the formation energies of charged states, and of those with a shallow or localised carrier.", "The remaining notes are on the crystal's structure and ground state.", "In our tests on thirteen oxides of pentavalent V, the gap in r²SCAN was from 13% narrower than the measured one to 30% wider, and more often wider."], "caution": "Some of these results are doubtful; see the notes after them.", "structure": {"cell": {"a": 5.992, "c": 13.728}, "sites": [["Mg", "9d", 0.5, 0, 0.5], ["V", "6c", 0, 0, 0.3759], ["O", "6c", 0, 0, 0.2445], ["O", "18h", 0.154, 0.846, 0.5824]], "relaxed_in": "r²SCAN", "starting_structure": "a calculated one from the Materials Project"}, "values": {"host_band_gap_eV": 4.98, "stable_charges": [1, 0], "transition_levels": [{"charges": "+1/0", "above_valence_band_eV": 3.14, "below_conduction_band_eV": 1.84}], "formation_energy_with_fermi_level_at_valence_band_top_eV": {"+1": -2.43, "0": 0.71}, "formation_energy_with_fermi_level_in_mid_gap_eV": 0.06, "growth_for_these_energies": {"favours_the_defect": "most", "chemical_potentials_from_elements_at_0_K_eV": {"H": -0.71}, "in_equilibrium_with": ["H₂ gas at 1000 K and 1 bar"]}, "unpaired_electrons": {"+1": 0, "0": 1}, "capture_of_a_carrier": {"charge_before": 0, "captures": "hole", "zero_phonon_line_eV": 3.14, "relaxation_energy_eV": 1.12, "mean_phonon_energy_meV": 76, "huang_rhys_factor": 14.7, "classical_barrier_to_nonradiative_capture_eV": 0.9, "emission_peak_if_radiative_eV": 2.01, "emission_width_at_300_K_eV": 0.73}}, "ground_state": {"method": "r²SCAN", "program": "our DFT code", "energy_above_hull_meV_per_atom": 19, "magnetic_order": "none"}, "notes_on_the_results": {"notes": ["Aligned by the mean electrostatic potential, HSE06's valence-band top lies 0.74 eV below r²SCAN's, and its conduction-band bottom 0.54 eV above r²SCAN's, whose gap is 3.69 eV with the supercell's settings. Unless it is said below, a deep level stays put while those edges move, so its depth changes by that edge's shift.", "At a charge of +1, it has 1 O at 1.01 Å. At a charge of 0, with one unpaired electron and 87% of the atoms' spin on one V, it has 1 O at 0.99 Å.", "At a charge of 0 the defect can capture a hole from the valence-band top, which frees 3.14 eV. The atoms then move, by 1.7 amu^½ Å in mass-weighted distance, and give 1.12 eV to phonons, so the emission peaks at 2.01 eV. Of that relaxation, 0.33 eV is the correction for the cell's size, mostly for the ions' polarisation beyond it. The motion and its forces are only those within the cell. By the forces that set off that motion, the phonons' mean energy is 76 meV, and so the Huang–Rhys factor is 15. That makes the band 0.69 eV wide at half its height in the cold, and 0.73 eV at 300 K. The two states' parabolas cross 0.90 eV up, which is the classical barrier to capture without light. Any error in HSE06's gap passes into these energies. Stiff modes rule the phonons' mean energy, so the Huang–Rhys factor is a lower bound. The hole is taken from its band's edge, though by this method it first traps itself in this crystal, by 0.52 eV, which would lower the zero-phonon line by as much. In our tests in GaN, this method's emission peaks were 0.15 to 0.9 eV too low.", "With the Fermi level at the valence-band top, the formation energy is 6.79 eV at a charge of −1. By these runs that charge is never stable, and in a larger cell the defect may not keep it.", "H₂ is taken as no richer than at 1000 K and 1 bar, and all else is at 0 K. Steam and hydrogen's other gaseous compounds are counted only as solids at 0 K, so in a crystal that hydrogen reduces easily the true formation energy is higher. With the Fermi level less than 2.43 eV above the valence-band top its energy is below zero, so it would form until it had pushed the Fermi level back.", "The remaining notes are on the crystal's structure and ground state.", "The crystal lies 19 meV per atom above another structure of this formula, one from the Materials Project in space group Cmce."], "on_the_method": {"known_error": "This sort of defect wasn't checked systematically, but donors' levels deeper than 0.1 eV were 0.4 eV from measured ones on average, and anion vacancies' 0.6 eV; formation energies were 0.5 eV off for Schottky and Frenkel pairs, nearly all in halides, and a like calculation of neutral oxygen vacancies was 0.8 eV off."}}, "run_times": {"this_property": ["Our DFT code, r²SCAN single point (13 atoms, 4×4×4 k-mesh): 5 s on 4 vCPUs (AMD EPYC).", "Our DFT code, HSE06 single point with band energies (13 atoms, 50 k-points, bands at 4 k-points): 32 s on 16 vCPUs (AMD EPYC).", "Our DFT code, r²SCAN single point with band energies (13 atoms, 5×5×5 k-mesh, bands at 4 k-points): 6 s on 4 vCPUs (AMD EPYC).", "Our DFT code, r²SCAN DFPT Γ-point phonons, permittivity and Born charges with their ground state (13 atoms, 4×4×4 k-mesh, further k-points of its own for the field's response): 18 s on 16 vCPUs (AMD EPYC).", "pydefect, finite-size charge corrections, 14 runs: 2 s each on 4 vCPUs, summing to 28 s.", "Its runs, timed or not, include those on the perfect crystal, and any on an element, but not those behind its hull of competing phases."]}}